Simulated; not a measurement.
{"formula": "KBi2CuS4", "space_group": "Cmc2_1", "property": "point defect", "of": {"defect": "Tb on Bi's site", "site": ["Bi", "4a", 0, 0.3493, 0.2098]}, "method": {"name": "r²SCAN supercell at one k-point, searched from several starting structures in PBEsol, corrected for its size, and set against HSE06's band edges, with the 4f electrons of Tb held in the core, as many as Tb³⁺ has", "program": "VASP 6.6.1, with our DFT code for the band edges and the permittivity, and pydefect 0.10.1 for the correction", "known_error": "This sort of defect wasn't checked systematically, but donors' levels deeper than 0.1 eV were 0.4 eV from measured ones on average, and anion vacancies' 0.6 eV; any level at which the 4f shell of Tb gains or loses an electron is missing, and so is any charge that needs one, and localised holes were up to 0.8 eV too deep; formation energies were 0.5 eV off for Schottky and Frenkel pairs, nearly all in halides, and a like calculation of neutral oxygen vacancies was 0.8 eV off."}, "notes": ["The 4f electrons of Tb are held in the core, so any band edge, level or trapping that they would bring is left out.", "The remaining notes are on the crystal's structure and ground state.", "The ground state's two gaps alone don't show whether spin–orbit coupling has inverted the bands.", "r²SCAN puts Cu's and Ag's filled d levels too high, so such a compound's gap is typically 0.6 to 1.1 eV too narrow, and can close.", "With spin–orbit coupling a gap in r²SCAN is usually too narrow, unless the bands are inverted, so it needn't be nearer the real one than the gap without."], "caution": "Some of these results are doubtful; see the notes after them.", "values": {"host_band_gap_eV": 1.5, "stable_charges": [1, 0], "transition_levels": [{"charges": "+1/0", "above_valence_band_eV": 0.09, "below_conduction_band_eV": 1.41}], "formation_energy_with_fermi_level_at_valence_band_top_eV": {"+2": 0.9, "+1": 0.12, "0": 0.22}, "formation_energy_with_fermi_level_in_mid_gap_eV": 0.22, "growth_for_these_energies": {"favours_the_defect": "most", "chemical_potentials_from_elements_at_0_K_eV": {"Tb": -5.22, "Bi": -0.07}, "in_equilibrium_with": ["solid BiCuS₂ from the Materials Project", "solid KBiS₂ from the Materials Project", "solid KTb₂CuS₄ from the Materials Project"]}, "unpaired_electrons_outside_4f_shells": {"+1": 1, "0": 0}}, "structure": {"cell": {"a": 4.022, "b": 13.821, "c": 14.33}, "sites": [["K", "4a", 0, 0.1112, 0], ["Bi", "4a", 0, 0.3493, 0.2098], ["Bi", "4a", 0, 0.3817, 0.827], ["Cu", "4a", 0, 0.1486, 0.5262], ["S", "4a", 0, 0.0158, 0.78], ["S", "4a", 0, 0.2546, 0.373], ["S", "4a", 0, 0.2671, 0.6431], ["S", "4a", 0, 0.4289, 0.0065]], "relaxed_in": "r²SCAN", "starting_structure": "a measured one from the Crystallography Open Database"}, "ground_state": {"method": "r²SCAN", "program": "our DFT code", "energy_above_hull_meV_per_atom": 1, "magnetic_order": "none"}, "notes_on_the_results": {"notes": ["Charges from +2 to −2 were calculated, in a supercell of 80 atoms whose images lie 12.2 Å apart. There, at one mean-value k-point, away from Γ, VASP relaxed 18 defect structures with PBEsol, and then, with r²SCAN, the best at each charge that the defect held. A relaxation stops, often at its first step in the second functional, once it is predicted to gain under 4 meV more in the first or 8 meV in the second, and that gain is counted. One that runs out of steps may have up to 50 meV left. The size correction (after Kumagai and Oba) uses a static permittivity of 30 to over 200 by axis. Of two sites it is on the one that is lowest at a charge of 0, by 0.03 eV in PBEsol. Its other charges were started only there, and on another site its levels may differ.", "Aligned by the mean electrostatic potential, HSE06's valence-band top lies 0.61 eV below r²SCAN's, and its conduction-band bottom 0.01 eV above r²SCAN's, whose gap is 0.87 eV with the supercell's settings. These values leave out spin–orbit coupling, which narrows the ground state's gap by 0.58 eV. Unless it is said below, a deep level stays put while those edges move, so its depth changes by that edge's shift.", "At the level (+1/0) the hole is localised on and around one Cu (one with 4 S neighbours). Its energy is taken from the orbital that it empties, in the distorted cell with that orbital filled, since r²SCAN would spread it out, and moves with the valence-band top from r²SCAN to HSE06. In our tests holes that spread this far over their neighbours came out 0.2 to 0.3 eV too deep in a cell of the usual size.", "At a charge of 0, it has 6 S at 2.77 to 2.82 Å and 2 Cu at 3.21 Å, where Bi had 6 S at 2.68 to 3.11 Å and 2 Cu at 3.31 Å. At a charge of +1 the defect has the localised hole. 36% of its orbital is on one Cu, with 25% in all on two more Cu and 8% on one S nearby. The first Cu's 4 bonds to S, of 2.30 to 2.58 Å, shorten by between 0.02 and 0.07 Å.", "At a charge of +2 it or the atoms near it can rearrange, but the best such structure that was found misses being stable by 0.77 eV where it comes nearest: it has 6 S at 2.63 to 2.82 Å and 1 Cu at 3.10 Å, where Bi had 6 S at 2.68 to 3.11 Å, and lies 0.7 Å off the site, and 2 S atoms have moved 0.8 to 1.0 Å towards the defect's site, and two S have formed a bond of 2.11 Å.", "These further numbers aren't settled. The distortion that traps the hole costs 0.25 eV, so that its light would peak at 1.15 eV.", "At a charge of +1 the hole is no deeper than so loose a carrier can come out too deep, so it may not be localised at all. The level (+1/0) lies so near the valence-band top that the charge +1 may not be stable. An electron that might trap itself beside it wasn't sought. Only the nearest neighbours are listed, so longer bonds may be left out."]}, "run_times": {"this_property": ["Our DFT code, r²SCAN single point (16 atoms, 24 k-points): 19 s on 4 vCPUs (AMD EPYC).", "Our DFT code, HSE06 single point (16 atoms, 40 k-points): 87 s on 32 vCPUs (AMD EPYC).", "Our DFT code, r²SCAN single point with band energies (16 atoms, 54 k-points, bands at 4 k-points): 24 s on 4 vCPUs (AMD EPYC).", "Our DFT code, r²SCAN DFPT Γ-point phonons, permittivity and Born charges with their ground state (16 atoms, 80 k-points, 363-point k-mesh for the density and further k-points of its own for the field's response): 12 s on one H100 GPU.", "Our DFT code, r²SCAN DFPT Γ-point phonons with their ground state (16 atoms, 240 k-points): 2.5 min on 16 vCPUs (AMD EPYC).", "pydefect, finite-size charge corrections, 21 runs: 2 to 8 s each on 4 vCPUs (Intel Xeon), summing to 69 s.", "Its runs, timed or not, include those on the perfect crystal, and any on an element, but not those behind its hull of competing phases."]}}